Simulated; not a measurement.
{"formula": "SrHgBe2F8", "space_group": "C2/m", "property": "electric field gradients and quadrupole couplings", "method": {"name": "r²SCAN", "program": "dft", "known_error": "These runs use's own PAW data, which differ from the ground state's."}, "notes": ["The gradients are for atoms at rest. Vzz is the tensor's principal value of largest size. A coupling is the size of eQVzz/h, for the isotope's tabulated quadrupole moment Q (Stone, IAEA, INDC(NDS)-0833, 2021). A site's number counts its element's sites in the structure's order.", "Spin–orbit coupling is left out, which can move the gradients at and beside Hg. In our tests it moved some heavy elements' by next to nothing, and Bi's in Bi₂Se₃ by over half.", "We haven't compared a gradient at Hg with measurement, so the known error doesn't cover it.", "The remaining notes are on the crystal's structure and ground state.", "The gap of a halide in r²SCAN is typically 25 to 35% too narrow, by our tests.", "With spin–orbit coupling a gap in r²SCAN is usually too narrow, so it needn't be nearer the real one than the gap without."], "caution": "Some of these results are doubtful; see the notes after them.", "values": {"sites": {"Sr": {"Vzz_1e21_V_per_m2": -10.9, "asymmetry": 0.01, "isotope": "87Sr", "quadrupole_coupling_size_MHz": 80.1, "highest_NQR_line_MHz": 13.3}, "Hg": {"Vzz_1e21_V_per_m2": -20.1, "asymmetry": 0.66, "Vzz_axis": "at 23° to its shortest bond (to F)", "isotope": "201Hg", "quadrupole_coupling_size_MHz": 189, "highest_NQR_line_MHz": 101}, "Be": {"Vzz_1e21_V_per_m2": 0.122, "asymmetry": 0.81, "isotope": "9Be", "quadrupole_coupling_size_MHz": 0.156, "highest_NQR_line_MHz": 0.086}, "F1": {"Vzz_1e21_V_per_m2": 10.1, "asymmetry": 0.39}, "F2": {"Vzz_1e21_V_per_m2": 5.4, "asymmetry": 0.04}, "F3": {"Vzz_1e21_V_per_m2": 5.05, "asymmetry": 0.87}}}, "structure": {"cell": {"a": 7.626, "b": 5.334, "c": 7.969, "beta": 92.83}, "sites": [["Sr", "2a", 0, 0, 0], ["Hg", "2c", 0, 0, 0.5], ["Be", "4i", 0.3951, 0, 0.7441], ["F", "4i", 0.2831, 0, 0.5769], ["F", "4i", 0.3062, 0, 0.9146], ["F", "8j", -0.0084, 0.2584, 0.2566]], "relaxed_in": "r²SCAN", "starting_structure": "a calculated one from the Alexandria database"}, "ground_state": {"method": "r²SCAN", "program": "dft", "energy_above_hull_meV_per_atom": 48, "magnetic_order": "none"}, "notes_on_the_results": {"notes": ["Where the asymmetry is near 1, Vzz's sign and axis say little."]}, "run_times": {"this_property": ["r²SCAN single point with electric field gradients (12 atoms, 256 k-points): 36 s on 4 vCPUs (Intel Xeon)."]}}